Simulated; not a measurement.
{"formula": "C14H26CoO6", "space_group": "P-1", "property": "phonon spectrum", "method": {"name": "harmonic phonons by finite displacements in r²SCAN+rVV10", "program": "The DFT code for the forces and phonopy 4.13 for the interpolation, with our own scripts for the force constants and sums", "known_error": "In our tests of r²SCAN on magnetic insulators, mostly with a U, the highest optical frequency at Γ, without any longitudinal shift, was typically 1% from the measured one and at worst 35% (17 crystals), and the entropy, which lacks the spins' part, up to 22% too low (4)."}, "notes": ["The force constants are from frozen waves at 8 distinct wavevectors, on a superlattice that is at least 10 Å across.", "The LO–TO splitting is from Born charges and ε∞ found by perturbation theory with PBEsol+U, on the crystal as relaxed in PBEsol+U, with a U of 3.32 eV on Co, so the longitudinal modes and the highest frequency are less sure than the rest.", "The optical frequencies at Γ are without the shift of the longitudinal modes.", "The sums over the modes are given whether or not the crystal survives to each temperature, and leave out anharmonicity, thermal expansion and the spins' part.", "The low modes, which move whole molecules or free atoms against one another, weren't tested against measurement.", "An instability between the calculated wavevectors could be missed, as could a weak one to a uniform strain.", "The Debye temperature is that of a Debye spectrum with the same mean frequency, and can lie far from the usual one, which rests on the sound waves.", "Wavevectors q are in the reciprocal axes of the conventional cell.", "The remaining notes are on the crystal's structure and ground state.", "Without a U, the gap in r²SCAN+rVV10 of a compound with moments on an open d shell can be several times too narrow.", "r²SCAN+rVV10 can choose the wrong magnetic order, or give one to a crystal that really has none."], "caution": "Some of these results are doubtful; see the notes after them.", "structure": {"cell": {"a": 5.236, "b": 8.725, "c": 8.949, "alpha": 74.57, "beta": 80.57, "gamma": 77.87}, "sites": [["Co", "1a", 0, 0, 0], ["H", "2i", -0.0303, 0.4738, 0.6767], ["H", "2i", 0.2165, 0.786, 0.5], ["H", "2i", 0.1778, 0.1892, 0.2655], ["H", "2i", 0.2071, 0.5692, 0.815], ["H", "2i", 0.2526, 0.4585, 1.0093], ["H", "2i", 0.2629, 0.5802, 0.4914], ["H", "2i", 0.24, 0.9097, 0.6818], ["H", "2i", 0.2967, 0.147, 0.4491], ["H", "2i", 0.3736, 0.3166, 0.3012], ["H", "2i", 0.44, 0.0383, 0.7083], ["H", "2i", 0.4941, 0.7046, 0.3882], ["H", "2i", 0.4942, 0.4222, 0.8571], ["H", "2i", 0.502, 0.8506, 0.9505], ["C", "2i", -0.008, 0.3529, 0.7512], ["C", "2i", 0.1369, 0.7573, 0.284], ["C", "2i", 0.1521, 0.32, 0.8708], ["C", "2i", 0.285, 0.7018, 0.425], ["C", "2i", 0.2816, 0.4516, 0.8875], ["C", "2i", 0.3444, 0.1919, 0.3234], ["C", "2i", 0.4114, 0.9127, 0.7352], ["O", "2i", 0.1406, 0.9011, 0.2061], ["O", "2i", 0.2032, 0.1828, 0.9664], ["O", "2i", 0.3441, 0.858, 0.9002]], "relaxed_in": "r²SCAN+rVV10", "starting_structure": "a measured one from the Crystallography Open Database"}, "values": {"has_imaginary_modes": null, "highest_frequency_cm-1": 3332, "optical_frequencies_at_gamma_cm-1": [59, 60, 84, 89, 96, 103, 116, 118, 125, 130, 132, 149, 159, 160, 169, 174, 177, 179, 184, 190, 198, 201, 208, 209, 211, 211, 231, 238, 240, 258, 267, 269, 279, 287, 298, 305, 415, 421, 425, 433, 477, 477, 553, 562, 571, 579, 661, 662, 669, 669, 799, 801, 815, 819, 828, 860, 890, 896, 942, 944, 946, 946, 1018, 1023, 1028, 1030, 1032, 1033, 1044, 1050, 1054, 1059, 1103, 1104, 1150, 1156, 1214, 1215, 1272, 1273, 1297, 1298, 1363, 1366, 1370, 1371, 1376, 1386, 1390, 1393, 1416, 1431, 1444, 1445, 1453, 1457, 1459, 1462, 1463, 1472, 1475, 1479, 1479, 1482, 1494, 1495, 1496, 1500, 1532, 1537, 1586, 1602, 3016, 3017, 3018, 3018, 3019, 3021, 3026, 3026, 3072, 3072, 3086, 3086, 3088, 3089, 3094, 3095, 3107, 3107, 3126, 3127, 3130, 3131, 3189, 3189, 3288, 3298], "highest_longitudinal_frequency_at_gamma_cm-1": 3332, "frequencies_at_zone_boundary_cm-1": {"q = (0, 1/2, 0)": [25, 38, 42, 51, 56, 81, 92, 93, 105, 113, 114, 116, 129, 142, 149, 157, 161, 174, 175, 176, 182, 182, 189, 196, 202, 202, 205, 209, 216, 224, 239, 242, 259, 267, 272, 283, 290, 298, 308, 413, 420, 427, 434, 476, 478, 553, 561, 573, 579, 660, 663, 669, 670, 798, 801, 817, 819, 836, 859, 890, 896, 941, 943, 946, 947, 1018, 1023, 1029, 1030, 1032, 1033, 1044, 1050, 1054, 1059, 1103, 1105, 1150, 1155, 1213, 1216, 1273, 1275, 1297, 1297, 1363, 1365, 1371, 1373, 1375, 1386, 1391, 1392, 1416, 1434, 1445, 1445, 1450, 1456, 1459, 1464, 1466, 1470, 1470, 1479, 1482, 1484, 1495, 1495, 1497, 1501, 1535, 1538, 1601, 1601, 3016, 3017, 3018, 3018, 3019, 3021, 3026, 3027, 3072, 3072, 3086, 3086, 3088, 3089, 3094, 3094, 3107, 3107, 3126, 3127, 3130, 3131, 3189, 3189, 3289, 3297], "q = (0, 0, 1/2)": [25, 38, 48, 48, 74, 75, 87, 96, 104, 105, 109, 122, 134, 141, 152, 155, 158, 171, 172, 176, 178, 186, 186, 197, 202, 206, 210, 215, 216, 220, 237, 248, 258, 264, 276, 279, 290, 292, 308, 415, 420, 427, 433, 477, 479, 554, 562, 571, 581, 661, 662, 669, 670, 799, 802, 817, 818, 829, 860, 891, 896, 942, 944, 946, 947, 1018, 1023, 1027, 1032, 1032, 1032, 1044, 1050, 1058, 1060, 1103, 1107, 1151, 1155, 1213, 1216, 1272, 1275, 1297, 1298, 1365, 1366, 1367, 1373, 1376, 1386, 1391, 1393, 1415, 1439, 1445, 1448, 1452, 1454, 1457, 1460, 1467, 1469, 1477, 1481, 1482, 1486, 1488, 1496, 1496, 1504, 1532, 1541, 1593, 1604, 3016, 3017, 3018, 3018, 3019, 3021, 3026, 3026, 3072, 3072, 3086, 3086, 3088, 3089, 3094, 3095, 3107, 3107, 3126, 3127, 3130, 3131, 3189, 3189, 3288, 3305], "q = (0, 1/2, 1/2)": [27, 36, 40, 54, 71, 77, 84, 92, 101, 102, 115, 119, 133, 141, 154, 154, 161, 169, 175, 177, 181, 186, 188, 195, 204, 205, 214, 214, 216, 220, 238, 244, 257, 269, 273, 279, 291, 292, 306, 414, 421, 426, 433, 477, 479, 552, 562, 574, 579, 659, 664, 668, 670, 799, 799, 818, 819, 834, 859, 891, 896, 942, 944, 944, 947, 1018, 1023, 1027, 1031, 1032, 1032, 1044, 1050, 1057, 1059, 1103, 1105, 1150, 1155, 1214, 1215, 1273, 1274, 1297, 1298, 1364, 1367, 1367, 1372, 1376, 1386, 1390, 1393, 1416, 1436, 1443, 1449, 1451, 1453, 1456, 1463, 1467, 1470, 1478, 1479, 1481, 1488, 1490, 1494, 1496, 1503, 1532, 1544, 1590, 1606, 3016, 3017, 3018, 3018, 3019, 3021, 3026, 3026, 3072, 3072, 3086, 3086, 3088, 3089, 3094, 3095, 3107, 3107, 3126, 3127, 3130, 3131, 3189, 3189, 3290, 3300], "q = (1/2, 0, 0)": [51, 58, 66, 82, 84, 98, 101, 106, 112, 116, 126, 128, 131, 137, 149, 156, 158, 159, 169, 170, 175, 185, 192, 195, 197, 200, 206, 211, 218, 219, 230, 236, 241, 271, 275, 281, 287, 296, 315, 413, 425, 430, 434, 473, 476, 554, 564, 579, 583, 659, 661, 668, 669, 798, 800, 816, 818, 825, 862, 891, 899, 944, 946, 946, 948, 1020, 1024, 1030, 1030, 1031, 1033, 1037, 1047, 1056, 1058, 1101, 1102, 1151, 1156, 1214, 1214, 1277, 1278, 1295, 1295, 1367, 1371, 1371, 1373, 1374, 1383, 1390, 1393, 1415, 1430, 1444, 1453, 1455, 1456, 1457, 1460, 1463, 1469, 1475, 1479, 1485, 1487, 1491, 1495, 1503, 1505, 1544, 1548, 1579, 1587, 3016, 3017, 3018, 3018, 3019, 3021, 3026, 3026, 3071, 3072, 3086, 3086, 3088, 3090, 3094, 3095, 3107, 3108, 3126, 3127, 3128, 3132, 3189, 3189, 3294, 3315], "q = (1/2, 1/2, 0)": [51, 56, 63, 82, 86, 92, 92, 109, 113, 116, 128, 129, 134, 143, 143, 151, 160, 166, 169, 174, 181, 182, 189, 191, 193, 197, 212, 215, 216, 226, 229, 237, 239, 274, 274, 277, 286, 294, 315, 413, 425, 430, 435, 472, 476, 554, 567, 575, 584, 658, 663, 668, 669, 798, 800, 816, 817, 826, 861, 891, 899, 944, 944, 947, 949, 1020, 1023, 1029, 1030, 1031, 1033, 1036, 1047, 1055, 1058, 1101, 1102, 1151, 1155, 1213, 1216, 1276, 1280, 1294, 1296, 1368, 1369, 1372, 1372, 1375, 1383, 1390, 1393, 1413, 1436, 1444, 1452, 1453, 1457, 1457, 1459, 1464, 1469, 1473, 1480, 1486, 1488, 1493, 1496, 1502, 1504, 1546, 1546, 1581, 1586, 3016, 3017, 3018, 3018, 3019, 3021, 3026, 3026, 3071, 3072, 3086, 3086, 3088, 3090, 3094, 3095, 3107, 3108, 3126, 3127, 3128, 3132, 3189, 3189, 3295, 3311], "q = (1/2, 0, 1/2)": [53, 60, 65, 69, 83, 97, 99, 106, 108, 115, 123, 125, 143, 148, 150, 152, 156, 159, 172, 175, 179, 180, 184, 188, 194, 207, 211, 212, 219, 222, 229, 232, 241, 271, 272, 279, 294, 296, 314, 413, 426, 429, 435, 471, 477, 554, 564, 578, 583, 660, 661, 668, 669, 798, 799, 817, 818, 825, 862, 891, 898, 944, 945, 946, 948, 1020, 1023, 1030, 1030, 1031, 1033, 1038, 1047, 1055, 1059, 1101, 1102, 1151, 1155, 1213, 1216, 1275, 1279, 1295, 1296, 1368, 1370, 1371, 1373, 1374, 1383, 1390, 1393, 1415, 1433, 1446, 1448, 1452, 1453, 1456, 1462, 1467, 1470, 1475, 1478, 1484, 1488, 1491, 1498, 1502, 1506, 1539, 1552, 1581, 1586, 3016, 3017, 3018, 3018, 3020, 3021, 3026, 3026, 3071, 3072, 3086, 3086, 3088, 3090, 3094, 3095, 3107, 3108, 3126, 3127, 3128, 3132, 3189, 3189, 3294, 3315], "q = (1/2, 1/2, 1/2)": [55, 60, 62, 70, 87, 87, 97, 109, 114, 119, 122, 125, 137, 143, 146, 152, 161, 164, 174, 177, 179, 185, 187, 189, 197, 205, 208, 212, 214, 220, 232, 233, 239, 266, 276, 279, 291, 297, 315, 414, 425, 429, 434, 471, 477, 554, 567, 576, 583, 659, 663, 668, 669, 798, 799, 816, 817, 826, 861, 891, 898, 944, 945, 946, 948, 1020, 1023, 1029, 1030, 1030, 1033, 1038, 1047, 1055, 1059, 1101, 1102, 1151, 1155, 1214, 1215, 1277, 1278, 1295, 1296, 1368, 1369, 1373, 1373, 1374, 1383, 1388, 1396, 1416, 1436, 1445, 1447, 1453, 1455, 1457, 1459, 1465, 1472, 1475, 1476, 1485, 1488, 1493, 1498, 1503, 1504, 1537, 1554, 1578, 1587, 3017, 3017, 3018, 3018, 3019, 3021, 3026, 3026, 3071, 3072, 3086, 3086, 3088, 3090, 3094, 3094, 3107, 3108, 3126, 3127, 3128, 3132, 3189, 3189, 3294, 3313]}, "dispersion_cm-1": {"(ζ, 0, 0)": {"ζ = 0": [0, 0, 0, 59, 60, 85, 89, 96, 103, 116, 118, 125, 130, 132, 149, 159, 160, "…", 3131, 3189, 3189, 3288, 3321], "ζ = 1/4*": [32, 43, 56, 63, 78, 92, 97, 98, 104, 113, 122, 123, 135, 138, 147, "…", 3132, 3189, 3189, 3291, 3318], "ζ = 1/2": [51, 58, 66, 82, 84, 98, 101, 106, 112, 116, 126, 128, 131, 137, 149, "…", 3132, 3189, 3189, 3294, 3315]}, "(0, ζ, 0)": {"ζ = 0": [0, 0, 0, 59, 60, 85, 89, 97, 103, 116, 118, 125, 130, 132, 149, 159, 160, "…", 3130, 3131, 3189, 3189, 3288, 3299], "ζ = 1/4*": [16, 25, 32, 51, 61, 83, 89, 95, 105, 113, 117, 121, 128, 139, 149, "…", 3131, 3189, 3189, 3289, 3298], "ζ = 1/2": [25, 38, 42, 51, 56, 81, 92, 93, 105, 113, 114, 116, 129, 142, 149, "…", 3131, 3189, 3189, 3289, 3297]}, "(0, 0, ζ)": {"ζ = 0": [0, 0, 0, 59, 60, 85, 89, 96, 103, 116, 118, 125, 130, 132, 149, 159, 160, "…", 3131, 3189, 3189, 3288, 3309], "ζ = 1/4*": [16, 24, 32, 57, 63, 85, 87, 97, 103, 111, 113, 121, 131, 140, 149, "…", 3131, 3189, 3189, 3288, 3307], "ζ = 1/2": [25, 38, 48, 48, 74, 75, 87, 96, 104, 105, 109, 122, 134, 141, 152, "…", 3130, 3131, 3189, 3189, 3288, 3305]}}, "density_of_states": {"bin_width_cm-1": 200, "percent_of_modes": [17, 10, 7, 4, 7, 10, 10, 15, 0, 0, 0, 0, 0, 0, 0, 17, 1]}, "mean_frequency_cm-1": 1216, "mean_frequency_by_element_cm-1": {"Co": 211, "H": 1643, "C": 806, "O": 494}, "debye_temperature_of_the_mean_frequency_K": 2333, "widest_gap_cm-1": 1410, "branch_groups": [{"branches": 38, "range_cm-1": [0, 299], "kinetic_energy_percent": {"C": 40, "H": 29, "O": 24}}, {"branches": 1, "range_cm-1": [305, 315], "kinetic_energy_percent": {"Co": 44, "C": 31, "O": 13, "H": 12}}, {"branches": 4, "range_cm-1": [413, 437], "kinetic_energy_percent": {"O": 43, "C": 39, "H": 16}}, {"branches": 2, "range_cm-1": [471, 480], "kinetic_energy_percent": {"O": 47, "H": 27, "C": 24}}, {"branches": 1, "range_cm-1": [552, 554], "kinetic_energy_percent": {"O": 45, "C": 33, "H": 22}}, {"branches": 3, "range_cm-1": [561, 584], "kinetic_energy_percent": {"C": 44, "O": 29, "H": 26}}, {"branches": 4, "range_cm-1": [658, 671], "kinetic_energy_percent": {"C": 58, "H": 25, "O": 18}}, {"branches": 2, "range_cm-1": [797, 802], "kinetic_energy_percent": {"H": 91}}, {"branches": 3, "range_cm-1": [815, 838], "kinetic_energy_percent": {"H": 90}}, {"branches": 1, "range_cm-1": [859, 862], "kinetic_energy_percent": {"H": 79, "C": 11}}, {"branches": 2, "range_cm-1": [890, 899], "kinetic_energy_percent": {"H": 49, "C": 30, "O": 21}}, {"branches": 4, "range_cm-1": [941, 949], "kinetic_energy_percent": {"C": 61, "H": 23, "O": 15}}, {"branches": 10, "range_cm-1": [1017, 1061], "kinetic_energy_percent": {"H": 46, "C": 45}}, {"branches": 2, "range_cm-1": [1101, 1107], "kinetic_energy_percent": {"H": 50, "C": 43}}, {"branches": 2, "range_cm-1": [1150, 1156], "kinetic_energy_percent": {"H": 64, "C": 34}}, {"branches": 2, "range_cm-1": [1213, 1217], "kinetic_energy_percent": {"H": 68, "C": 19, "O": 13}}, {"branches": 2, "range_cm-1": [1272, 1280], "kinetic_energy_percent": {"C": 77, "H": 17}}, {"branches": 2, "range_cm-1": [1294, 1298], "kinetic_energy_percent": {"H": 86, "C": 13}}, {"branches": 5, "range_cm-1": [1363, 1377], "kinetic_energy_percent": {"H": 80, "C": 20}}, {"branches": 3, "range_cm-1": [1383, 1396], "kinetic_energy_percent": {"H": 77, "C": 22}}, {"branches": 1, "range_cm-1": [1413, 1416], "kinetic_energy_percent": {"C": 49, "H": 39, "O": 12}}, {"branches": 17, "range_cm-1": [1430, 1507], "kinetic_energy_percent": {"H": 86, "C": 11}}, {"branches": 2, "range_cm-1": [1531, 1558], "kinetic_energy_percent": {"C": 74, "H": 23}}, {"branches": 2, "range_cm-1": [1578, 1606], "kinetic_energy_percent": {"C": 71, "O": 21}}, {"branches": 8, "range_cm-1": [3016, 3028], "kinetic_energy_percent": {"H": 96}}, {"branches": 2, "range_cm-1": [3071, 3072], "kinetic_energy_percent": {"H": 91}}, {"branches": 6, "range_cm-1": [3086, 3095], "kinetic_energy_percent": {"H": 91}}, {"branches": 2, "range_cm-1": [3107, 3108], "kinetic_energy_percent": {"H": 91}}, {"branches": 4, "range_cm-1": [3126, 3132], "kinetic_energy_percent": {"H": 91}}, {"branches": 2, "range_cm-1": [3189, 3189], "kinetic_energy_percent": {"H": 92}}, {"branches": 2, "range_cm-1": [3288, 3332], "kinetic_energy_percent": {"H": 94}}], "zero_point_energy_meV_per_atom": 226.2, "vibrational_free_energy_meV_per_atom": {"50 K": 226, "100 K": 225, "200 K": 220, "298 K": 211, "600 K": 165, "1000 K": 70}, "vibrational_entropy_J_per_K_mol_atoms": {"50 K": 1.0, "100 K": 3.1, "200 K": 7.1, "298 K": 10.3, "600 K": 18.6, "1000 K": 27.1}, "isochoric_heat_capacity_J_per_K_mol_atoms": {"50 K": 1.9, "100 K": 4.3, "200 K": 7.1, "298 K": 9.2, "600 K": 14.7, "1000 K": 18.7}, "isochoric_specific_heat_at_298_K_J_per_g_K": 1.24, "mean_on_site_force_constant_N_per_m": {"Co": 206, "H": 227, "C": 803, "O": 438}, "rms_displacement_along_one_axis_at_298_K_Å": null, "rms_displacement_along_one_axis_at_0_K_Å": null, "rms_displacement_by_axis_at_298_K_Å": null}, "ground_state": {"method": "r²SCAN+rVV10", "program": "dft", "energy_above_hull_meV_per_atom": 120, "magnetic_order": "ferromagnetic", "kind_of_order_is_decided_in_this_method": false}, "notes_on_the_results": {"notes": ["No mode is imaginary at the wavevectors that were calculated. Between them the interpolation dips to 5i cm⁻¹ in a few modes, which is probably its own error.", "The mode of 25 cm⁻¹ at q = (0, 1/2, 0) is within the calculation's noise of zero, and so might be imaginary.", "The zone's boundary is listed only where a wave doubles the cell. The softest mode there has 36% of its kinetic energy on C, 35% on O and 23% on Co, and moves the atoms mostly along c.", "The displacements are unsettled and may be far off, and the sums at 50 to 200 K are less sure than the rest, since they rest on the longest waves, which the interpolation makes too soft.", "The forces are those of its calculated ferromagnetic order at 0 K.", "The dispersion's lines are in the reciprocal axes of the conventional cell, and run from Γ up to the wave that doubles the primitive cell. A point with * is interpolated, which is least sure for the lowest branches, and can make a real mode imaginary. At ζ = 0 the longitudinal modes have their shift for that direction. Here the interpolation may well make the lowest modes too soft. Only the lowest and the highest modes are listed, and … stands for the rest.", "The remaining notes are on the crystal's structure and ground state.", "Its volume ends 8% smaller than in the measured structure from which it began. The calculation leaves out thermal and zero-point expansion.", "The magnetic order is undecided, since the lowest states are too close to rank with confidence."]}, "run_times": {"this_property": ["r²SCAN+rVV10 single point, 649 runs (spin-polarised): from 22 s (47 atoms, 96 k-points) to 5.9 min (94 atoms, 48 k-points) on 16 vCPUs, summing to 21 h.", "PBEsol+U single point, 2 runs (47 atoms, 32 k-points, spin-polarised): 12 to 15 s each on 16 vCPUs (Intel Xeon).", "PBEsol+U search for the lowest filling of the orbitals (47 atoms, 8 k-points, spin-polarised, light settings): 2.4 min on 4 vCPUs (AMD EPYC).", "PBEsol+U relaxation, 3 runs (47 atoms, spin-polarised): from 16 s (24 k-points, 2 steps) to 1.9 min (32 k-points, 18 steps) on 16 vCPUs (Intel Xeon), summing to 3.0 min.", "PBEsol+U single point with band energies, 2 runs (47 atoms, 96 k-points, spin-polarised): 33 s (bands at 15 k-points) and 47 s (bands at 68 k-points) on 16 vCPUs (Intel Xeon).", "PBEsol+U DFPT permittivity and Born charges with their ground state (47 atoms, 48 k-points, further k-points of its own for the field's response, spin-polarised): 5.2 min on 16 vCPUs (Intel Xeon).", "phonopy, phonon spectrum and thermal properties from given force constants (47 atoms): 86 s on 4 vCPUs (Intel Xeon).", "phonopy, phonon density of states from given force constants (47 atoms): 16 s on 4 vCPUs (Intel Xeon).", "phonopy, phonon dispersion from given force constants (47 atoms): 4 s on 4 vCPUs (Intel Xeon).", "Together these used 334 vCPU-hours."]}}